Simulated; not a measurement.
{"formula": "ScCo6Sn6", "space_group": "P6/mmm", "property": "Mössbauer parameters", "of": {"nucleus": "119Sn"}, "method": {"name": "r²SCAN", "program": "dft", "known_error": "In our tests its isomer shifts missed 27 measured ones by 0.12 mm/s on average, and its splittings were typically a quarter off, and too large for tin(II)."}, "notes": ["The parameters are for atoms at rest. Velocities are for the γ ray of 23.87 keV. The splitting has the sign of eQVzz, for the excited level's tabulated quadrupole moment Q of −132 mb (Stone, IAEA, INDC(NDS)-0833, 2021). A site's number counts its element's sites in the structure's order.", "The hyperfine field rests on the calculated magnetic order, leaves out its orbital and dipolar parts, and isn't given as a value. At Sb in Pd₂MnSb it was 15% too large (Phys. Rev. C 13, OSTI 7362589).", "The isomer shift is against CaSnO₃ or SnO₂, from the density at the nucleus by a straight line that is fitted to the measured shifts of 27 sites. How well it ranks similar crystals hasn't been tested.", "Spin–orbit coupling is left out, which can move the gradients at and beside Sn. In our tests it moved some heavy elements' by next to nothing, and Bi's in Bi₂Se₃ by over half.", "The gradients are those of the magnetic state, whose order, uneven filling of the orbitals or slight distortion can give a site a gradient or an asymmetry that the structure's symmetry forbids.", "The remaining notes are on the crystal's structure and ground state.", "r²SCAN puts the magnetic metals Cr, Fe and Co too low in energy beside many of their compounds, so one that has been made can seem unstable, most of all where that element is among its competing phases. r²SCAN puts grey tin, the reference for Sn, about 0.1 eV per atom too far below white tin, the metal (against the real difference in Mehl et al., arXiv:2010.07168). So a metal's formation energy can be about 0.1 eV too high for each Sn atom, as our fit to measured intermetallics also finds, with a wide scatter. That changes its energy above the hull only where elemental Sn is a competing phase.", "r²SCAN can give a metal moments that are too large, or that the real one lacks, and can choose the wrong order."], "structure": {"cell": {"a": 5.346, "c": 8.567}, "sites": [["Sc", "1a", 0, 0, 0], ["Co", "6i", 0.5, 0, 0.2477], ["Sn", "2c", "1/3", "2/3", 0], ["Sn", "2d", "1/3", "2/3", 0.5], ["Sn", "2e", 0, 0, 0.3313]], "relaxed_in": "r²SCAN", "starting_structure": "a guess, made by putting other elements into another crystal's structure, and relaxing or resizing it with learned potentials"}, "values": {"sites": {"Sn1": {"isomer_shift_mm_per_s": 1.54, "quadrupole_splitting_mm_per_s": 1.15, "Vzz_1e21_V_per_m2": -13.9, "asymmetry": 0, "Vzz_axis": "along c", "contact_hyperfine_field_T": null}, "Sn2": {"isomer_shift_mm_per_s": 1.73, "quadrupole_splitting_mm_per_s": 1.61, "Vzz_1e21_V_per_m2": -19.5, "asymmetry": 0, "Vzz_axis": "along c", "contact_hyperfine_field_T": null}, "Sn3": {"isomer_shift_mm_per_s": 1.79, "quadrupole_splitting_mm_per_s": 0.53, "Vzz_1e21_V_per_m2": -6.39, "asymmetry": 0, "Vzz_axis": "along c (along its bonds to Sc and Sn)", "contact_hyperfine_field_T": null}}, "mean_isomer_shift_mm_per_s": 1.68}, "ground_state": {"method": "r²SCAN", "program": "dft", "energy_above_hull_meV_per_atom": 90, "magnetic_order": "antiferromagnetic"}, "notes_on_the_results": {"notes": ["At Sn1 the calculation gives a contact hyperfine field of size 1.4 T.", "At Sn2 the calculation gives a contact hyperfine field of zero.", "At Sn3 the calculation gives a contact hyperfine field of size 39.2 T.", "By Löwdin's projections, Sn1's valence shell holds 1.38 s and 3.13 p electrons, of which the p orbital along the axis of Vzz holds 1.15 electrons, and the two across it 0.99 each on average; Sn2's valence shell holds 1.44 s and 2.82 p electrons, of which the p orbital along the axis of Vzz holds 1.13 electrons, and the two across it 0.84 each on average; Sn3's valence shell holds 1.46 s and 3.00 p electrons, of which the p orbital along the axis of Vzz holds 1.00 electrons, and the two across it 1.00 each on average. These counts move charge from anions to cations, so they compare only between sites with like neighbours, and to about 0.03 electron. In our tests such counts followed large changes of a gradient, but not always those of about 10%. In a few test crystals an s electron was worth about +3.6 mm/s of shift, and a p electron −0.4."]}, "run_times": {"this_property": ["r²SCAN single point with electric field gradients, 2 runs (26 atoms, spin-polarised): 42 s (300 k-points) and 69 s (192 k-points) on 16 vCPUs.", "r²SCAN single point (26 atoms, 243 k-points, spin-polarised): 1.9 min on 16 vCPUs (Intel Xeon).", "Together these used 60 vCPU-minutes."]}}